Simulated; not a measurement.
{"formula": "RbBa2Ni2F11", "space_group": "I4/mmm", "property": "electric field gradients and quadrupole couplings", "method": {"name": "r²SCAN+U (U = 2.4 eV on Ni)", "program": "our DFT code", "known_error": "In our tests on 74 crystals, none a known magnet or with a U, 83 quadrupole couplings lay typically 10% from the measured ones, but small ones can be far off, and in four salts with nearly degenerate d orbitals Fe's Mössbauer splittings were mostly 1.6 to 3 times too large."}, "notes": ["The gradients are for atoms at rest. Vzz is the tensor's principal value of largest size. A coupling is the size of eQVzz/h, for the isotope's tabulated quadrupole moment Q (Stone, IAEA, INDC(NDS)-0833, 2021). A site's number counts its element's sites in the structure's order.", "The gradient at Ni is less sure than the known error says. In our repeats of gradients over 0.3 × 10²¹ V/m² that passed our other checks, our DFT code's and VASP's sizes differed by over a quarter at 17 of 48 sites of Ni and 12 of 44 of Ir, against 4% of all others.", "The gradients are those of the magnetic state, whose order, uneven filling of the orbitals or slight distortion can give a site a gradient or an asymmetry that the structure's symmetry forbids. Where it makes a site's atoms differ, the largest is given. An NQR line leaves out the hyperfine field of that order, which would split it.", "The remaining notes are on the crystal's structure and ground state.", "In our tests on five chlorides and bromides, the gap in r²SCAN with a U was up to 1.5 eV too narrow. We have tested no fluoride, whose gap may be several eV too narrow.", "r²SCAN+U can choose the wrong magnetic order, or give one to a crystal that really has none."], "caution": "The crystal's structure or ground state is in some doubt; see the notes after the results.", "structure": {"cell": {"a": 5.723, "c": 15.713}, "sites": [["Rb", "2a", 0, 0, 0], ["Ba", "4d", 0, 0.5, 0.25], ["Ni", "4e", 0, 0, 0.378], ["F", "2b", 0, 0, 0.5], ["F", "4e", 0, 0, 0.249], ["F", "16m", 0.2244, 0.2244, 0.3709]], "relaxed_in": "r²SCAN+U (U = 2.4 eV on Ni)", "starting_structure": "a calculated one, made by putting other elements into a structure from the Materials Project or the Crystallography Open Database and relaxing it with the learned potential PET-OMat"}, "values": {"sites": {"Rb": {"Vzz_1e21_V_per_m2": -1.66, "asymmetry": 0.0, "Vzz_axis": "along c", "isotope": "87Rb", "quadrupole_coupling_size_MHz": 5.36, "highest_NQR_line_MHz": 2.68}, "Ba": {"Vzz_1e21_V_per_m2": -3.0, "asymmetry": 0.0, "isotope": "137Ba", "quadrupole_coupling_size_MHz": 17.1, "highest_NQR_line_MHz": 8.57}, "Ni": {"Vzz_1e21_V_per_m2": -14.0, "asymmetry": 0.0, "isotope": "61Ni", "quadrupole_coupling_size_MHz": 55.0, "highest_NQR_line_MHz": 27.5}, "F1": {"Vzz_1e21_V_per_m2": 16.6, "asymmetry": 0.0}, "F2": {"Vzz_1e21_V_per_m2": 3.93, "asymmetry": 0.0}, "F3": {"Vzz_1e21_V_per_m2": 14.9, "asymmetry": 0.03}}}, "ground_state": {"method": "r²SCAN+U", "program": "our DFT code", "energy_above_hull_meV_per_atom": 13, "magnetic_order": "antiferromagnetic"}, "notes_on_the_results": {"notes": ["The remaining notes are on the crystal's structure and ground state.", "The electrons with a U may settle in several states, and this is the lowest that a search found in this cell."]}, "run_times": {"this_property": ["Our DFT code, r²SCAN+U single point with electric field gradients (32 atoms, 100 k-points, spin-polarised): 60 s on 16 vCPUs (Intel Xeon)."]}}